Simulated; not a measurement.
{"formula": "SrLaMnSnO6", "space_group": "P1", "property": "effective masses", "method": {"name": "r²SCAN+U without spin–orbit coupling or phonons, as the bare bands' conductivity masses, averaged over each edge's carriers at 300 K", "program": "The DFT code and BoltzTraP2 26.3.1", "known_error": "We have no test on magnets, whose masses depend strongly on the functional and the U."}, "notes": ["A carrier's mass is the harmonic mean over directions.", "The distance to the next band is the least at one k-point, among the states within 0.1 eV of the edge.", "A density-of-states mass is that of one band with both spins which would hold as many carriers.", "The moments are held in their order, which a real crystal may have lost at 300 K. Another order, even of nearly the same energy, can halve or double a heavy mass.", "These masses can depend strongly on the U, and with the same U two codes differed by a quarter in one of our tests. Real carriers in such a crystal may hop as small polarons, which are left out.", "Coordinates of k are in the reciprocal axes of the conventional cell.", "The remaining notes are on the crystal's structure and ground state.", "In our tests on oxides, the gap in r²SCAN with a U missed measured ones by 0.5 eV on average, and was about as often too wide as too narrow.", "r²SCAN+U can choose the wrong magnetic order, or give one to a crystal that really has none.", "With a U, an order of the d orbitals can distort a crystal far more than it really does."], "caution": "Some of these results are doubtful; see the notes after them.", "values": {"electron_mass_mₑ": 1.4, "electron_masses_by_direction_mₑ": {"at 15° from [110]": 1.1, "at 8° from c": 1.6, "at 12° from [1−10]": 1.7}, "electron_density_of_states_mass_mₑ": 1.4, "effective_density_of_conduction_states_at_300_K_per_cm3": 4e+19, "conduction_bottom_at": "near k = (0.25, 0.24, 0.02)", "distance_to_the_next_conduction_band_of_its_spin_eV": 0.76, "distance_to_the_conduction_bottom_of_the_other_spin_eV": 1.59, "hole_mass_mₑ": 1.0, "hole_masses_by_direction_mₑ": {"at 8° from [110]": 0.52, "across that direction": 2.1}, "hole_density_of_states_mass_mₑ": 0.81, "effective_density_of_valence_states_at_300_K_per_cm3": 1.8e+19, "valence_top_at": "Γ", "distance_to_the_next_valence_band_of_its_spin_eV": 0.4, "distance_to_the_valence_top_of_the_other_spin_eV": 1.45}, "structure": {"cell": {"a": 5.713, "b": 5.761, "c": 7.825, "alpha": 89.38, "beta": 89.6, "gamma": 86.27}, "sites": [["Sr", "1a", 0, 0, 0], ["Sr", "1a", 0.4937, 0.5571, 0.5018], ["La", "1a", 0.007, 0.0736, 0.5006], ["La", "1a", 0.5118, 0.4932, 0.0029], ["Mn", "1a", 0.0031, 0.5335, 0.2507], ["Mn", "1a", 0.5003, 0.0294, 0.752], ["Sn", "1a", 0.5024, 0.0269, 0.2519], ["Sn", "1a", 0.9996, 0.536, 0.7509], ["O", "1a", 0.0853, 0.547, 0.0091], ["O", "1a", 0.1976, 0.8096, 0.7095], ["O", "1a", 0.2226, 0.8342, 0.2926], ["O", "1a", 0.2753, 0.3218, 0.289], ["O", "1a", 0.284, 0.2998, 0.7089], ["O", "1a", 0.4324, 0.0579, 0.9928], ["O", "1a", 0.5854, 0.0141, 0.5105], ["O", "1a", 0.7011, 0.7521, 0.7968], ["O", "1a", 0.7178, 0.7298, 0.2085], ["O", "1a", 0.7686, 0.2383, 0.2153], ["O", "1a", 0.7869, 0.2708, 0.7899], ["O", "1a", 0.9311, 0.5114, 0.4916]], "relaxed_in": "r²SCAN+U (U = 1.7 eV on Mn)", "starting_structure": "a calculated one from the Alexandria database"}, "ground_state": {"method": "r²SCAN+U", "program": "dft", "energy_above_hull_meV_per_atom": 33, "magnetic_order": "ferromagnetic"}, "notes_on_the_results": {"notes": ["The gap of these bands, 0.95 eV, is well under HSE06's, 2.23, but HSE06 can overstate the gaps of such compounds, so either may be the nearer.", "The remaining notes are on the crystal's structure and ground state.", "The crystal's relaxation began in space group Pc with 20 atoms in the primitive cell, and didn't keep that symmetry.", "The gap depends on the magnetic order: on the k-points of the final runs in r²SCAN+U, an order with opposed spins at +3.6 meV per Mn has a gap about 0.6 eV wider than the given order's."]}, "run_times": {"this_property": ["r²SCAN+U single point with band energies, 5 runs (20 atoms, 150 k-points, spin-polarised): from 63 s (bands at 106 k-points) to 2.2 min (bands at 291 k-points) on 16 vCPUs (AMD EPYC), summing to 8.7 min.", "BoltzTraP2, band interpolation and Boltzmann transport (20 atoms, 4 bands, 624 irreducible k-points): 9 s on 4 vCPUs (Intel Xeon).", "Together these used 2.3 vCPU-hours."]}}